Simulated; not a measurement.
{"material": "Al₀.₄₃₇₅Ga₀.₅₆₂₅As₀.₆₈₇₅P₀.₃₁₂₅/Ge on GaAs(110)", "family": "junctions between semiconductors of different families", "design": {"substrate": "GaAs", "face": "110", "first": "Al0.4375Ga0.5625As0.6875P0.3125", "second": "Ge"}, "junction": "Al₀.₄₃₇₅Ga₀.₅₆₂₅As₀.₆₈₇₅P₀.₃₁₂₅/Ge on GaAs(110)", "substrate": "GaAs", "face": "110", "method": "VASP. Each layer is strained to the substrate's lattice and relaxed in r²SCAN+rVV10. Its band edges are HSE06's, plus the shift that spin–orbit coupling gives the valence edge in r²SCAN. A superlattice of the two, relaxed in r²SCAN, lines them up. An alloy's conduction edge is the centre of its lowest unfolded valley. Its valence edge comes from the centre of its cell's three top levels, split again by the standard three-band formula, with its parents' calculated splitting under this strain and the cell's own strength of spin–orbit coupling.", "check_against_measurements": {"summary": "Against 14 measured junctions between families, the barrier for holes missed by 0.38 eV on average and by up to 0.75. Ten have germanium or its tin alloy as one side, six of them from one laboratory, and all ten steps came out too large in size. Only two join a III–V to a II–VI, and both came out about 0.2 eV too small. The other two, with silicon and copper chloride, came out 0.6 eV too small, and silicon-rich layers were left out of these rules after that was seen. Ten were measured on (001), where the offset depends on the interface's make-up, and all were calculated on (110). Barriers for electrons missed by 0.34 on average, their changes were no better than predicting none, and the gaps weren't scored.", "properties": {"barrier for holes": {"bar": "missed, with values 0.38 eV off on average against a bar of 0.34, though its error in a change is 0.17 where predicting no change has 0.49", "least_change_taken_as_resolved": "0.65 eV"}}, "failed": {"barrier for electrons": "an error in a change of 0.34 eV, against a bar of 0.17 and 0.33 for predicting no change"}}, "limits": "The atoms are at rest and the interfaces abrupt. Each layer is taken as coherent and uniform, whether or not it could be grown so. This method's gaps are mostly too small, by up to about 0.3 eV in cubic III–V compounds, 0.5 in cubic II–VI ones and 0.9 in ZnO, so it can close a narrow gap that is really open. Real interfaces between families mix and dope each other, which is left out. Against the centre of the top levels in cells of 256 atoms, in r²SCAN without spin–orbit coupling, an alloy's valence edge was mostly within 0.04 eV, but up to 0.12 too low in alloys of very unlike anions, whose highest, partly localised level lay up to 0.18 above it. The small cell also mixes the valleys, so the conduction edge can lie 0.3 eV above the cell's lowest level, and is then uncertain by about 0.1.", "definition": "A barrier is the step in energy that a carrier meets in passing from the first layer into the second, as the mean of the superlattice's two interfaces. For electrons it is the second layer's conduction edge less the first's, and for holes the first layer's valence edge less the second's.", "barriers_eV": {"HSE06": {"electrons": -0.265, "holes": -0.943}, "HSE06 with spin–orbit coupling": {"electrons": -0.265, "holes": -0.983}}, "alignment_as_calculated": "of type I, with both carriers in the second layer, though its smaller barrier is near enough to zero for the method's error to change the type", "first_layer": {"material": "Al0.4375Ga0.5625As0.6875P0.3125", "cell": "one special quasirandom structure of 32 atoms", "unstrained_a_by_Vegards_law_A": 5.592, "mean_strain_in_plane_percent": 1.06, "strain_along_growth_axis_percent": -0.58, "mean_tensile_stress_in_plane_GPa": 1.8, "mean_bond_lengths_A": {"Al–As": 2.453, "Al–P": 2.393, "Ga–As": 2.454, "Ga–P": 2.391}, "band_gap_eV": {"HSE06": 2.014, "HSE06 with spin–orbit coupling": 1.959}, "HSE06_valleys_above_conduction_edge_eV": {"X": [0.0, 0.0, 0.01], "Δ": [0.06, 0.06, 0.07], "Γ": [0.13], "L": [0.15, 0.17, 0.28, 0.29]}, "splitting_of_top_two_valence_bands_from_its_parents_under_this_strain_eV": 0.088, "small_cells_own_highest_level_above_the_valence_edge_eV": 0.011, "structure_before_relaxing": {"cell_A": [[7.992, 0.0, 0.0], [0.0, 11.302, 0.0], [0.0, 0.0, 7.859]], "symbols": ["Al", "As", "Ga", "As", "Ga", "P", "Al", "P", "Al", "As", "Ga", "As", "Al", "As", "Ga", "As", "Ga", "P", "Al", "As", "Ga", "P", "Al", "As", "Ga", "As", "Ga", "As", "Ga", "As", "Al", "P"], "positions_A": [[0.0, 0.0, 0.982], [0.0, 1.413, 2.947], [1.998, 2.826, 2.947], [1.998, 4.238, 0.982], [0.0, 0.0, 4.912], [0.0, 1.413, 6.876], [1.998, 2.826, 6.876], [1.998, 4.238, 4.912], [0.0, 5.651, 0.982], [0.0, 7.064, 2.947], [1.998, 8.476, 2.947], [1.998, 9.889, 0.982], [0.0, 5.651, 4.912], [0.0, 7.064, 6.876], [1.998, 8.476, 6.876], [1.998, 9.889, 4.912], [3.996, 0.0, 0.982], [3.996, 1.413, 2.947], [5.994, 2.826, 2.947], [5.994, 4.238, 0.982], [3.996, 0.0, 4.912], [3.996, 1.413, 6.876], [5.994, 2.826, 6.876], [5.994, 4.238, 4.912], [3.996, 5.651, 0.982], [3.996, 7.064, 2.947], [5.994, 8.476, 2.947], [5.994, 9.889, 0.982], [3.996, 5.651, 4.912], [3.996, 7.064, 6.876], [5.994, 8.476, 6.876], [5.994, 9.889, 4.912]]}, "structure_after_relaxing": {"cell_A": [[7.992, 0.0, 0.0], [0.0, 11.302, 0.0], [0.0, 0.0, 7.863]], "symbols": ["Al", "As", "Ga", "As", "Ga", "P", "Al", "P", "Al", "As", "Ga", "As", "Al", "As", "Ga", "As", "Ga", "P", "Al", "As", "Ga", "P", "Al", "As", "Ga", "As", "Ga", "As", "Ga", "As", "Al", "P"], "positions_A": [[0.004, 0.043, 0.938], [0.001, 1.423, 2.96], [2.048, 2.807, 2.999], [2.003, 4.205, 0.975], [-0.041, -0.005, 4.951], [0.001, 1.421, 6.862], [2.006, 2.767, 6.83], [2.006, 4.204, 4.924], [-0.004, 5.638, 0.985], [-0.002, 7.073, 2.965], [1.999, 8.494, 2.949], [2.003, 9.932, 0.975], [0.047, 5.589, 4.914], [-0.003, 7.07, 6.865], [2.007, 8.479, 6.879], [2.006, 9.929, 4.921], [3.989, 0.072, 0.983], [3.996, 1.416, 2.964], [5.946, 2.785, 2.954], [5.99, 4.207, 0.974], [4.037, 0.029, 4.915], [3.997, 1.417, 6.865], [5.988, 2.745, 6.874], [5.987, 4.214, 4.923], [3.999, 5.64, 0.978], [3.995, 7.071, 2.964], [5.992, 8.523, 3.001], [5.986, 9.93, 0.977], [3.948, 5.596, 4.92], [3.999, 7.07, 6.864], [5.987, 8.513, 6.83], [5.985, 9.932, 4.923]]}}, "second_layer": {"material": "Ge", "cell": "four atoms", "unstrained_a_by_Vegards_law_A": 5.65, "mean_strain_in_plane_percent": 0.02, "strain_along_growth_axis_percent": 0.04, "mean_tensile_stress_in_plane_GPa": -0.0, "mean_bond_lengths_A": {"Ge–Ge": 2.447}, "band_gap_eV": {"HSE06": 0.806, "HSE06 with spin–orbit coupling": 0.711}, "HSE06_valleys_above_conduction_edge_eV": {"L": [0.0, 0.0, -0.0, -0.0], "Γ": [0.08], "Δ": [0.24, 0.24, 0.24], "X": [0.44, 0.44, 0.44]}, "r2SCAN_splitting_of_top_two_valence_bands_eV": 0.002, "structure_before_relaxing": {"cell_A": [[3.996, 0.0, 0.0], [0.0, 5.651, 0.0], [0.0, 0.0, 3.995]], "symbols": ["Ge", "Ge", "Ge", "Ge"], "positions_A": [[0.0, 0.0, 0.999], [0.0, 1.413, 2.996], [1.998, 2.826, 2.996], [1.998, 4.238, 0.999]]}, "structure_after_relaxing": {"cell_A": [[3.996, 0.0, 0.0], [0.0, 5.651, 0.0], [0.0, 0.0, 3.997]], "symbols": ["Ge", "Ge", "Ge", "Ge"], "positions_A": [[0.0, 0.0, 0.999], [-0.0, 1.413, 2.998], [1.998, 2.826, 2.998], [1.998, 4.238, 0.999]]}}, "superlattice_before_relaxing": {"cell_A": [[7.992, 0.0, 0.0], [0.0, 11.302, 0.0], [0.0, 0.0, 31.713]], "symbols": ["Al", "As", "Ga", "As", "Ga", "P", "Al", "P", "Al", "As", "Ga", "As", "Al", "As", "Ga", "As", "Ga", "P", "Al", "As", "Ga", "P", "Al", "As", "Ga", "As", "Ga", "As", "Ga", "As", "Al", "P", "Al", "As", "Ga", "As", "Ga", "P", "Al", "P", "Al", "As", "Ga", "As", "Al", "As", "Ga", "As", "Ga", "P", "Al", "As", "Ga", "P", "Al", "As", "Ga", "As", "Ga", "As", "Ga", "As", "Al", "P", "Ge", "Ge", "Ge", "Ge", "Ge", "Ge", "Ge", "Ge", "Ge", "Ge", "Ge", "Ge", "Ge", "Ge", "Ge", "Ge", "Ge", "Ge", "Ge", "Ge", "Ge", "Ge", "Ge", "Ge", "Ge", "Ge", "Ge", "Ge", "Ge", "Ge", "Ge", "Ge", "Ge", "Ge", "Ge", "Ge", "Ge", "Ge", "Ge", "Ge", "Ge", "Ge", "Ge", "Ge", "Ge", "Ge", "Ge", "Ge", "Ge", "Ge", "Ge", "Ge", "Ge", "Ge", "Ge", "Ge", "Ge", "Ge", "Ge", "Ge", "Ge", "Ge", "Ge", "Ge"], "positions_A": [[0.004, 0.043, 0.938], [0.001, 1.423, 2.96], [2.048, 2.807, 2.999], [2.003, 4.205, 0.975], [7.95, 11.297, 4.951], [0.001, 1.421, 6.862], [2.006, 2.767, 6.83], [2.006, 4.204, 4.924], [7.988, 5.638, 0.985], [7.99, 7.073, 2.965], [1.999, 8.494, 2.949], [2.003, 9.932, 0.975], [0.047, 5.589, 4.914], [7.988, 7.07, 6.865], [2.007, 8.479, 6.879], [2.006, 9.929, 4.921], [3.989, 0.072, 0.983], [3.996, 1.416, 2.964], [5.946, 2.785, 2.954], [5.99, 4.207, 0.974], [4.037, 0.029, 4.915], [3.997, 1.417, 6.865], [5.988, 2.745, 6.874], [5.987, 4.214, 4.923], [3.999, 5.64, 0.978], [3.995, 7.071, 2.964], [5.992, 8.523, 3.001], [5.986, 9.93, 0.977], [3.948, 5.596, 4.92], [3.999, 7.07, 6.864], [5.987, 8.513, 6.83], [5.985, 9.932, 4.923], [0.004, 0.043, 8.801], [0.001, 1.423, 10.823], [2.048, 2.807, 10.862], [2.003, 4.205, 8.837], [7.95, 11.297, 12.814], [0.001, 1.421, 14.725], [2.006, 2.767, 14.693], [2.006, 4.204, 12.787], [7.988, 5.638, 8.848], [7.99, 7.073, 10.828], [1.999, 8.494, 10.812], [2.003, 9.932, 8.838], [0.047, 5.589, 12.777], [7.988, 7.07, 14.727], [2.007, 8.479, 14.742], [2.006, 9.929, 12.784], [3.989, 0.072, 8.846], [3.996, 1.416, 10.826], [5.946, 2.785, 10.817], [5.99, 4.207, 8.837], [4.037, 0.029, 12.778], [3.997, 1.417, 14.728], [5.988, 2.745, 14.737], [5.987, 4.214, 12.786], [3.999, 5.64, 8.84], [3.995, 7.071, 10.827], [5.992, 8.523, 10.864], [5.986, 9.93, 8.84], [3.948, 5.596, 12.783], [3.999, 7.07, 14.727], [5.987, 8.513, 14.693], [5.985, 9.932, 12.786], [0.0, 0.0, 16.725], [0.0, 1.413, 18.723], [1.998, 2.826, 18.723], [1.998, 4.238, 16.725], [0.0, 0.0, 20.722], [0.0, 1.413, 22.72], [1.998, 2.826, 22.72], [1.998, 4.238, 20.722], [0.0, 0.0, 24.718], [0.0, 1.413, 26.717], [1.998, 2.826, 26.717], [1.998, 4.238, 24.718], [0.0, 0.0, 28.715], [0.0, 1.413, 30.714], [1.998, 2.826, 30.714], [1.998, 4.238, 28.715], [0.0, 5.651, 16.725], [0.0, 7.064, 18.723], [1.998, 8.477, 18.723], [1.998, 9.889, 16.725], [0.0, 5.651, 20.722], [0.0, 7.064, 22.72], [1.998, 8.477, 22.72], [1.998, 9.889, 20.722], [0.0, 5.651, 24.718], [0.0, 7.064, 26.717], [1.998, 8.477, 26.717], [1.998, 9.889, 24.718], [0.0, 5.651, 28.715], [0.0, 7.064, 30.714], [1.998, 8.477, 30.714], [1.998, 9.889, 28.715], [3.996, 0.0, 16.725], [3.996, 1.413, 18.723], [5.994, 2.826, 18.723], [5.994, 4.238, 16.725], [3.996, 0.0, 20.722], [3.996, 1.413, 22.72], [5.994, 2.826, 22.72], [5.994, 4.238, 20.722], [3.996, 0.0, 24.718], [3.996, 1.413, 26.717], [5.994, 2.826, 26.717], [5.994, 4.238, 24.718], [3.996, 0.0, 28.715], [3.996, 1.413, 30.714], [5.994, 2.826, 30.714], [5.994, 4.238, 28.715], [3.996, 5.651, 16.725], [3.996, 7.064, 18.723], [5.994, 8.477, 18.723], [5.994, 9.889, 16.725], [3.996, 5.651, 20.722], [3.996, 7.064, 22.72], [5.994, 8.477, 22.72], [5.994, 9.889, 20.722], [3.996, 5.651, 24.718], [3.996, 7.064, 26.717], [5.994, 8.477, 26.717], [5.994, 9.889, 24.718], [3.996, 5.651, 28.715], [3.996, 7.064, 30.714], [5.994, 8.477, 30.714], [5.994, 9.889, 28.715]]}, "superlattice_after_relaxing": {"cell_A": [[7.992, 0.0, 0.0], [0.0, 11.302, 0.0], [0.0, 0.0, 31.713]], "symbols": ["Al", "As", "Ga", "As", "Ga", "P", "Al", "P", "Al", "As", "Ga", "As", "Al", "As", "Ga", "As", "Ga", "P", "Al", "As", "Ga", "P", "Al", "As", "Ga", "As", "Ga", "As", "Ga", "As", "Al", "P", "Al", "As", "Ga", "As", "Ga", "P", "Al", "P", "Al", "As", "Ga", "As", "Al", "As", "Ga", "As", "Ga", "P", "Al", "As", "Ga", "P", "Al", "As", "Ga", "As", "Ga", "As", "Ga", "As", "Al", "P", "Ge", "Ge", "Ge", "Ge", "Ge", "Ge", "Ge", "Ge", "Ge", "Ge", "Ge", "Ge", "Ge", "Ge", "Ge", "Ge", "Ge", "Ge", "Ge", "Ge", "Ge", "Ge", "Ge", "Ge", "Ge", "Ge", "Ge", "Ge", "Ge", "Ge", "Ge", "Ge", "Ge", "Ge", "Ge", "Ge", "Ge", "Ge", "Ge", "Ge", "Ge", "Ge", "Ge", "Ge", "Ge", "Ge", "Ge", "Ge", "Ge", "Ge", "Ge", "Ge", "Ge", "Ge", "Ge", "Ge", "Ge", "Ge", "Ge", "Ge", "Ge", "Ge", "Ge", "Ge"], "positions_A": [[0.004, -0.041, 0.989], [0.0, 1.339, 3.0], [2.05, 2.717, 3.015], [2.01, 4.186, 1.03], [7.949, 11.219, 4.986], [0.001, 1.345, 6.891], [2.005, 2.687, 6.843], [2.005, 4.12, 4.938], [7.987, 5.606, 0.99], [7.99, 6.988, 3.005], [2.002, 8.395, 2.964], [2.013, 9.856, 0.998], [0.048, 5.503, 4.94], [7.989, 6.989, 6.884], [2.007, 8.399, 6.883], [2.006, 9.852, 4.926], [3.993, 0.023, 1.014], [3.996, 1.328, 3.01], [5.943, 2.692, 2.954], [5.982, 4.181, 0.998], [4.038, -0.049, 4.95], [3.997, 1.343, 6.889], [5.99, 2.667, 6.88], [5.989, 4.13, 4.921], [3.999, 5.637, 0.946], [3.997, 6.979, 2.996], [5.988, 8.423, 3.035], [5.98, 9.857, 1.035], [3.948, 5.509, 4.944], [4.001, 6.989, 6.882], [5.989, 8.43, 6.841], [5.985, 9.854, 4.942], [0.002, -0.037, 8.82], [0.0, 1.344, 10.84], [2.048, 2.724, 10.853], [2.001, 4.129, 8.839], [7.95, 11.206, 12.826], [-0.002, 1.351, 14.727], [2.0, 2.711, 14.7], [2.006, 4.112, 12.771], [7.989, 5.56, 8.865], [7.991, 6.993, 10.847], [1.999, 8.415, 10.814], [2.002, 9.852, 8.84], [0.049, 5.488, 12.782], [7.996, 7.005, 14.71], [2.0, 8.443, 14.782], [2.006, 9.843, 12.783], [3.99, -0.009, 8.856], [3.997, 1.337, 10.83], [5.947, 2.704, 10.815], [5.992, 4.13, 8.839], [4.035, -0.057, 12.774], [3.997, 1.354, 14.711], [5.992, 2.688, 14.763], [5.988, 4.125, 12.784], [3.999, 5.56, 8.857], [3.995, 6.989, 10.846], [5.992, 8.44, 10.855], [5.987, 9.85, 8.839], [3.946, 5.503, 12.8], [3.991, 7.01, 14.729], [5.993, 8.452, 14.681], [5.983, 9.848, 12.764], [-0.003, 0.055, 16.721], [0.0, 1.513, 18.7], [1.997, 2.927, 18.719], [1.996, 4.233, 16.658], [0.0, 0.081, 20.692], [-0.0, 1.498, 22.693], [1.998, 2.913, 22.713], [1.998, 4.33, 20.718], [0.001, 0.089, 24.695], [0.0, 1.499, 26.693], [1.997, 2.914, 26.72], [1.998, 4.323, 24.716], [0.002, 0.103, 28.696], [-0.0, 1.441, 30.736], [1.996, 2.857, 30.671], [1.996, 4.341, 28.717], [-0.003, 5.654, 16.763], [-0.002, 7.158, 18.699], [1.998, 8.575, 18.719], [1.996, 9.939, 16.692], [-0.002, 5.744, 20.703], [-0.0, 7.151, 22.704], [1.998, 8.563, 22.72], [1.998, 9.97, 20.721], [-0.0, 5.737, 24.701], [0.0, 7.152, 26.695], [1.998, 8.565, 26.711], [1.998, 9.979, 24.714], [-0.0, 5.76, 28.698], [0.003, 7.093, 30.745], [1.999, 8.509, 30.658], [1.997, 9.988, 28.706], [3.997, 0.053, 16.709], [3.994, 1.513, 18.692], [5.994, 2.924, 18.737], [5.994, 4.232, 16.687], [3.995, 0.082, 20.689], [3.996, 1.498, 22.694], [5.994, 2.912, 22.719], [5.993, 4.328, 20.729], [3.995, 0.09, 24.701], [3.996, 1.501, 26.704], [5.995, 2.913, 26.713], [5.994, 4.323, 24.715], [3.996, 0.095, 28.707], [3.997, 1.45, 30.742], [5.997, 2.855, 30.648], [5.996, 4.34, 28.703], [3.997, 5.648, 16.769], [3.997, 7.158, 18.701], [5.993, 8.583, 18.698], [5.993, 9.93, 16.65], [3.997, 5.744, 20.704], [3.996, 7.151, 22.705], [5.993, 8.565, 22.715], [5.993, 9.971, 20.711], [3.996, 5.737, 24.701], [3.996, 7.153, 26.693], [5.994, 8.567, 26.718], [5.994, 9.979, 24.715], [3.997, 5.749, 28.689], [3.996, 7.1, 30.719], [5.995, 8.51, 30.681], [5.996, 9.988, 28.721]]}, "run_times": ["r²SCAN+rVV10 relaxation of a strained layer in VASP, 2 runs (4 to 32 atoms): 121 to 977 s each on 16 vCPUs (AMD EPYC).", "r²SCAN and HSE06 levels of a strained layer in VASP, 2 runs (4 to 32 atoms): 413 to 1,133 s each on 16 vCPUs (AMD EPYC).", "r²SCAN levels of a strained layer, without and with spin–orbit coupling, in VASP, 2 runs (4 to 32 atoms): 45 to 352 s each on 16 vCPUs (AMD EPYC).", "r²SCAN relaxation of the superlattice in VASP (128 atoms): 1,655 s on 60 vCPUs (AMD EPYC)."]}